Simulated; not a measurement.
{"property": "capture of carriers at a defect's level", "host": "In₀.₅Ga₀.₅As, with In and Ga in alternate (001) planes (the real alloy is mostly random)", "formula": "InGaAs2", "space_group": "P-4m2", "defect": "Ag on a site of Ga", "symbol": "Ag_Ga", "level": "(0/-1)", "series": ["Capture at the levels of Ag_Ga in In₀.₅Ga₀.₅As, with In and Ga in alternate (001) planes (the real alloy is mostly random)", "Capture at the (0/-1) level of Ag_Ga in In₀.₅Ga₀.₅As, with In and Ga in alternate (001) planes (the real alloy is mostly random), alone and with a neighbouring defect", "Capture at the (0/-1) level of defects on a site of Ga in In₀.₅Ga₀.₅As, with In and Ga in alternate (001) planes (the real alloy is mostly random)", "Capture at the (0/-1) level of Ag on a cation's site, in several hosts"], "method": "Every value is calculated by DFT, and not measured, in our plane-wave PAW DFT code. Each is under its method's name: the screened hybrid HSE06; DD-r²SCAN, which is r²SCAN with a share of 1/ε∞ = 0.086 of unscreened exact exchange; the middle-range hybrid HISS; or plain r²SCAN, whose gap is too narrow. The cell has 216 sites, on r²SCAN's lattice, with one mean-value k-point and smooth cutoffs centred on 330 eV (HSE06 and HISS) and 420 eV (DD-r²SCAN and r²SCAN). The defect's runs and the band edges take large frozen cores for As. Each charge's start came from a search of many sites, shapes and spins in r²SCAN and HSE06. HSE06 relaxed those starts. To find two states that a downhill path joins, one charge's structure is then given the other charge and relaxed. Each method relaxed both states at those spins, and followed each along the line through the minima, with closed shells kept unpolarised. Lower electronic states were searched for at both minima's structures, and not at the other points. The points take a looser SCF tolerance than the default, which moved a test's energy by under 0.2 meV. Where the carrier leaves its orbital on the defect, the difference of the two curves is extended as a straight line. Levels have Kumagai and Oba's correction (Phys. Rev. B 89, 195205), and count from that method's own band edges. The ions beyond the cell are added, as a second vibration that a point charge displaces, to the relaxation energies, Huang–Rhys factors, light, barriers and cross-sections. Cross-sections follow Alkauskas, Yan and Van de Walle (Phys. Rev. B 90, 075202), on each method's anharmonic curves. All take HSE06's electron–phonon coupling with the bands within 26 meV of the edge, uncorrected for the cell's charge, and a point charge's Sommerfeld factor at HSE06's harmonic mean mass. That analysis is by our own code. There is no spin–orbit coupling, dispersion term, vibrational entropy or narrowing of the gap by vibrations.", "lab_check": {"result": "This kind missed most of the marks that were set before it was compared with measurements. Only its levels passed. The figures are HSE06's, mostly for Si, Ge and GaN, and no gate oxide or silicon nitride was checked.", "levels": "Passed in HSE06 and DD-r²SCAN, and missed in the other two. 55 of 57 were found, and missed by 0.13 eV on average (10% of the gap), and by up to 0.67. DD-r²SCAN's missed by 0.13, HISS's by 0.18 and r²SCAN's by 0.28. Differences within a host missed by 0.14 eV, which is 90% of their mean size, though those over 0.2 eV had the right sign in 93% of pairs. The only three in oxides (Ga₂O₃ and ZnO) were all about 0.4 eV too shallow (34 to 71% of their depth). HSE06's gaps of GaN and AlN are 8% too narrow, and the other hybrids' 5 to 16% too wide. Oxides' gaps may be further off.", "relaxation_energies": "Missed. 20 were too large by 0.17 eV on average (53% of the measured mean), as an offset and not a factor, and the other hybrids' were larger still. In GaN about 0.07 eV of that comes from how the measured ones are defined. Changes within a host were good to 28%, and those over 0.1 eV had the right sign in 96% of pairs. Ten phonon energies were 37% too low, largely as they leave out the ions beyond the cell.", "light": "Missed. All 16 energies were too low, by 0.45 eV on average (17%; DD-r²SCAN's missed by 12% and HISS's by 11%) and by up to 1.3 in ZnO, though changes over 0.2 eV within a host all had the right sign. Ten widths in GaN were within 11% on average, but their order was unreliable.", "cross_sections": "Missed badly. 30 of 44 got a value. The 16 that release under three times their relaxation energy were off by a median factor of 10, and by up to 10⁵. The other 14 were off by a median factor of about 6,000, and by up to 10¹⁰ or more, nearly all too low, as were all 7 at attractive centres.", "barriers": "Missed. The cross-sections' own had a value for only 11, which missed by 0.02 eV on average, or as much as their size. Of the 16 classical barriers on the curves, 8 were under 0.1 eV, and the rest were 0.12 to 2.3 eV. So a high barrier or a small cross-section here doesn't show that the real capture is slow."}, "known_error": "A random sample, of 69 levels of 25 defects, was repeated in HSE06 in a cell about twice as large, at one k-point. In gaps over 2 eV the levels moved by 0.3% of the gap on average, the relaxation energies by 1.5% of their mean and the barriers by 5% of theirs. In narrower gaps those were 1.3%, 7% and 27%, the last mostly in a few cases. Cross-sections typically moved under twofold, but at worst by over 10⁵ (in Ge). By the later, fuller set of those repeats, about one in nine distances between the minima, and one in seven Huang–Rhys factors, moved by 10% or more. Searching 26 crossings in all coordinates changed their barriers by about 20% of their mean, and lowered 5 by over 0.1 eV. In a small cell, VASP's HSE06 repeated 172 sums of the two relaxation energies to 0.3% of their mean in the wider gaps, and to 0.5% in the narrower. In one more it ended in another electronic state, and was 55% higher. A barrier that rests on an extended curve is rough. Searching 47 defects again, with three times the random moves, found a state that was over 0.1 eV lower at 5 of their 154 stable charges (3%), all in oxides.", "definitions": "Q is the mass-weighted distance along the straight line from the higher charge's minimum (x = 0) to the lower's (x = 1). A charge's relaxation energy is its energy at the other's structure above its own minimum. Its phonon energy is from the cell's curvature along Q about that minimum, and its Huang–Rhys factor counts the phonons in its relaxation. A barrier on the curves is the least classical energy at which the two states meet, with the carrier at its band's edge. Tunnelling or a crossing off the line can make a real activation energy far lower, and a repulsive centre's field adds to it. Marcus's is (released − λ)²/4λ, for the mean relaxation energy λ, where the two are within twofold. A capture is inverted if it releases more than the final charge's relaxation energy. Light's energies are vertical ones, between the level and that band's edge. They're given where they lie in the gap and both charges keep the carrier on the defect, and don't show that it glows. A width is at half height, for a Gaussian. It takes one vibration along the line for all those in the cell, and so is narrower than they would give wherever soft and stiff ones both take part. A cross-section is for direct capture by many phonons alone, into one final structure, and is the coefficient over √(3kT/m), with the density-of-states mass. It leaves out capture through excited or hydrogen-like states, other vibrations, Auger capture and light, so a real one can be far larger. The carrier is taken to be in its band, though many oxides trap holes by themselves. A host's atom between the sites, with an empty site beside it, has sometimes just swung aside by about 1 Å, with its bonds whole. A small v is a vacancy.", "notes_with_values_in_HSE06_unless_they_name_another_method": ["Some of these results are doubtful; see the notes after them."], "band_gap_eV": {"HSE06": 0.63, "DD-r²SCAN": 0.65, "HISS": 0.95, "r²SCAN": 0.3}, "level_above_valence_band_eV": {"HSE06": 0.13, "DD-r²SCAN": 0.17, "HISS": 0.19, "r²SCAN": 0.09}, "distance_between_the_minima_u½Å": {"HSE06": 1.48, "DD-r²SCAN": 1.3, "HISS": 1.82, "r²SCAN": 1.16}, "longest_move_of_an_atom_Å": {"HSE06": 0.04, "DD-r²SCAN": 0.04, "HISS": 0.06, "r²SCAN": 0.03}, "part_of_each_relaxation_energy_from_ions_beyond_the_cell_eV": 0.02, "states": [{"charge": 0, "net_spin_μB": 0, "structure_in_HSE06": "One Ag lies on a 4-fold site of Ga, with 4 As at 2.56 Å.", "relaxation_energy_eV": {"HSE06": 0.05, "DD-r²SCAN": 0.04, "HISS": 0.07, "r²SCAN": 0.04}, "phonon_energy_meV": {"HSE06": 11, "DD-r²SCAN": 11, "HISS": 12, "r²SCAN": 11}, "Huang_Rhys_factor": {"HSE06": 3.4, "DD-r²SCAN": 2.8, "HISS": 5.2, "r²SCAN": 2.3}}, {"charge": -1, "net_spin_μB": 1, "structure_in_HSE06": "One Ag lies on a 4-fold site of Ga, with 4 As at 2.56 to 2.57 Å.", "relaxation_energy_eV": {"HSE06": 0.05, "DD-r²SCAN": 0.05, "HISS": 0.09, "r²SCAN": 0.04}, "phonon_energy_meV": {"HSE06": 12, "DD-r²SCAN": 12, "HISS": 14, "r²SCAN": 12}, "Huang_Rhys_factor": {"HSE06": 3.6, "DD-r²SCAN": 3.0, "HISS": 5.9, "r²SCAN": 2.5}}], "electron_capture": {"reaction": "Ag_Ga(0) + e⁻ → Ag_Ga(-1)", "centre": "neutral", "energy_released_eV": {"HSE06": 0.5, "DD-r²SCAN": 0.48, "HISS": 0.76, "r²SCAN": 0.21}, "barrier_on_the_curves_eV": {"HSE06": 0.75, "DD-r²SCAN": 0.76, "HISS": 0.87, "r²SCAN": 0.15}, "Marcus's_barrier_eV": {"HSE06": 0.99, "DD-r²SCAN": 1.02, "HISS": 1.39, "r²SCAN": 0.19}, "emitted_light_eV": {"HSE06": 0.45, "DD-r²SCAN": 0.43, "HISS": 0.67, "r²SCAN": 0.17}, "its_width_at_0_K_eV": {"HSE06": 0.07, "DD-r²SCAN": 0.07, "HISS": 0.1, "r²SCAN": 0.07}, "absorbed_light_that_frees_the_carrier_eV": {"HSE06": 0.55, "DD-r²SCAN": 0.52, "HISS": 0.83, "r²SCAN": 0.25}, "doubts_on_the_cross_section": "In HSE06 the capture releases over three times its relaxation energy, where one vibration gives far too little, and other routes usually take over. The coupling along the line is very weak, as it is where symmetry forbids it, so other vibrations, or a band just past the edge, may carry the capture.", "direct_multiphonon_cross_section_at_300_K_cm²": {"HSE06": "under 1e-24", "DD-r²SCAN": "under 1e-24", "HISS": "under 1e-24", "r²SCAN": 2.5e-21}, "in_HSE06": {"coupling_eV_per_u½Å": 0.0001, "coupling_taken_at": "Ag_Ga(-1)", "Sommerfeld_factor_at_300_K": 1.0}}, "hole_capture": {"reaction": "Ag_Ga(-1) + h⁺ → Ag_Ga(0)", "centre": "attractive", "energy_released_eV": {"HSE06": 0.13, "DD-r²SCAN": 0.17, "HISS": 0.19, "r²SCAN": 0.09}, "barrier_rests_on_an_extended_curve_in": "HSE06 and r²SCAN", "barrier_on_the_curves_eV": {"HSE06": 0.03, "DD-r²SCAN": 0.12, "HISS": 0.07, "r²SCAN": 0.02}, "Marcus's_barrier_eV": {"HSE06": 0.03, "DD-r²SCAN": 0.09, "HISS": 0.03, "r²SCAN": 0.02}, "emitted_light_eV": {"HSE06": 0.08, "DD-r²SCAN": 0.13, "HISS": 0.11, "r²SCAN": 0.05}, "its_width_at_0_K_eV": {"DD-r²SCAN": 0.07, "HISS": 0.08}, "absorbed_light_that_frees_the_carrier_eV": {"HSE06": 0.18, "DD-r²SCAN": 0.22, "HISS": 0.28, "r²SCAN": 0.13}, "doubts_on_the_cross_section": "With the coupling at Ag_Ga(-1) instead, HSE06 gives 1.9e-15 cm². An attractive centre often captures much faster through its hydrogen-like states.", "direct_multiphonon_cross_section_at_300_K_cm²": {"HSE06": 1.8e-16, "DD-r²SCAN": 2.2e-17, "HISS": 8.7e-17, "r²SCAN": 2e-16}, "its_range_among_the_hybrids_in_decades": 0.9, "in_HSE06": {"coupling_eV_per_u½Å": 0.0011, "coupling_taken_at": "Ag_Ga(0)", "Sommerfeld_factor_at_300_K": 3.6, "coefficient_at_300_K_cm³_per_s": 3.2e-09, "cross_section_cm²": {"150 K": 1.8e-16, "450 K": 1.6e-16}, "its_activation_energy_near_300_K_eV": 0.0}}, "agreement_between_methods": {"the_level_lies": {"in the gap's lower half": "HSE06, DD-r²SCAN, HISS and r²SCAN"}, "the_lower_barrier_on_the_curves_is": {"the hole's": "HSE06, DD-r²SCAN, HISS and r²SCAN"}, "the_electron's_capture_is": {"inverted": "HSE06, DD-r²SCAN, HISS and r²SCAN"}, "the_hole's_capture_is": {"inverted": "HSE06, DD-r²SCAN, HISS and r²SCAN"}, "range_of_λ_among_the_hybrids_as_percent_of_its_mean": 62}, "atoms_in_HSE06": {"orbital_that_takes_the_carrier": "By Löwdin's projections at x = 0.5 and one k-point, which can make like atoms differ, it has 15% on As4 (mostly p), 10% on As2 (mostly p), 10% on As1 (mostly p), 8% on Ag1 (mostly d) and 6% on As3 (mostly p), and 18% on the half of the atoms that is furthest from the defect.", "bonds_and_near_distances_that_change_most_Å_from_0_to_-1": ["As2–In3 2.624 → 2.600", "As1–In4 2.624 → 2.600", "As4–In1 2.620 → 2.601", "In5–As3 2.603 → 2.584", "As4–In2 2.619 → 2.601", "As3–In6 2.603 → 2.584"], "columns": "atom | place at x = 0, in Å from the defect's middle | move to x = 1, in Å | moments at x = 0 and 1, in μB | Bader charges likewise", "nearest_atoms": ["Ag1 | 0.00 0.00 0.00 | 0.00 0.01 0.00 | 0.00 0.14 | 0.09 0.09", "As1 | 2.20 -0.01 -1.30 | -0.01 0.00 -0.03 | 0.00 0.10 | -0.67 -0.70", "As2 | -2.20 -0.01 -1.30 | 0.02 0.00 -0.03 | 0.00 0.10 | -0.67 -0.70", "As3 | 0.00 2.20 1.32 | 0.00 -0.01 0.03 | 0.00 0.05 | -0.70 -0.72", "As4 | 0.00 -2.21 1.31 | 0.00 0.02 0.04 | 0.00 0.18 | -0.63 -0.67", "In1 | 2.07 -2.05 2.90 | -0.01 -0.01 0.02 | 0.00 0.02 | 0.82 0.83", "In2 | -2.07 -2.05 2.90 | 0.01 -0.01 0.02 | 0.00 0.02 | 0.82 0.83", "In3 | -2.08 2.08 -2.89 | -0.01 -0.02 -0.02 | 0.00 0.02 | 0.83 0.83", "In4 | 2.08 2.08 -2.89 | 0.01 -0.02 -0.02 | 0.00 0.02 | 0.83 0.83", "In5 | 2.06 2.12 2.91 | -0.01 0.01 0.02 | 0.00 0.01 | 0.83 0.83", "In6 | -2.06 2.12 2.91 | 0.01 0.01 0.01 | 0.00 0.01 | 0.83 0.83", "Ga1 | 0.00 -4.25 -0.01 | 0.00 0.03 0.03 | 0.00 0.01 | 0.81 0.82", "Ga2 | -4.26 0.02 -0.01 | 0.03 0.00 -0.02 | 0.00 0.00 | 0.82 0.82"]}, "curves_in_HSE06": {"columns": "x | Q in u½Å | the cell's energy in eV above its own minimum, of Ag_Ga(0) | of Ag_Ga(-1). Brackets mark a point that the curve leaves out, as one charge's electrons are changing their state there or before it, and a dash one that wasn't obtained.", "points": ["-8.88 | -13.16 | 2.594 | 3.327", "-6.51 | -9.65 | 1.398 | 1.959", "-4.28 | -6.35 | 0.603 | 0.983", "-2.10 | -3.11 | 0.143 | 0.341", "0.00 | 0.00 | 0.000 | 0.036", "0.25 | 0.37 | 0.002 | 0.020", "0.50 | 0.74 | 0.008 | 0.009", "0.75 | 1.11 | 0.018 | 0.002", "1.00 | 1.48 | 0.031 | 0.000", "2.98 | 4.41 | (0.256) | 0.138", "5.13 | 7.60 | – | 0.558", "7.91 | 11.72 | – | 1.524", "9.91 | 14.69 | – | 2.605"]}, "host_crystal": {"primitive_cell_Å": ["4.1530 0.0000 0.0000", "0.0000 4.1530 0.0000", "0.0000 0.0000 5.9224"], "supercell_matrix": [[3, -3, 0], [3, 3, 0], [0, 0, 3]], "nearest_image_Å": 17.6, "means_over_directions_in_HSE06": {"optical_permittivity": 11.64, "static_permittivity": 14.2, "mean_longitudinal_optical_phonon_meV": 32}, "masses_of_one_band_and_valley_in_HSE06": {"electron": {"density_of_states": 0.037, "harmonic_mean": 0.037}, "hole": {"density_of_states": 0.45, "harmonic_mean": 0.088}}}, "notes_on_the_results": {"notes_with_values_in_HSE06_unless_they_name_another_method": ["In the search for starts Ag_Ga(0) had another spin within 0.1 eV, so its spin is undecided.", "In this host bonds that should be equal can come out slightly unequal. "]}, "run_times": ["HSE06 relaxation and search for lower electronic states in our DFT code, 3 runs (216 atoms): 40 to 71 s each on one H100.", "HSE06 in our DFT code: both charges' relaxations, the points of both curves, and the searches for lower electronic states (216 atoms): 370 s on one H100.", "HSE06 relaxation of the perfect supercell, and band edges in the primitive cell, in our DFT code (216 atoms): 15 s on one H200.", "HSE06 electron–phonon couplings with the band edges in our DFT code (216 atoms): 252 s on one H100.", "DD-r²SCAN in our DFT code: both charges' relaxations, the points of both curves, and the searches for lower electronic states (216 atoms): 522 s on one H100.", "DD-r²SCAN relaxation of the perfect supercell, and band edges in the primitive cell, in our DFT code (216 atoms): 36 s on one H100.", "HISS in our DFT code: both charges' relaxations, the points of both curves, and the searches for lower electronic states (216 atoms): 650 s on one H100.", "HISS relaxation of the perfect supercell, and band edges in the primitive cell, in our DFT code (216 atoms): 28 s on one H200.", "r²SCAN in our DFT code: both charges' relaxations, the points of both curves, and the searches for lower electronic states (216 atoms): 3,595 s on 32 vCPUs (AMD EPYC 9755).", "r²SCAN relaxation of the perfect supercell, and band edges in the primitive cell, in our DFT code (216 atoms): 100 s on 32 vCPUs (Intel Xeon)."]}